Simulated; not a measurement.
{"formula": "Ge8Se7S", "space_group": "P-1", "property": "point defect", "of": {"defect": "S on Ge's site", "site": ["Ge", "2i", 0.3495, 0.4641, 0.1214]}, "method": {"name": "r²SCAN+rVV10 supercell at one k-point, searched from several starting structures in PBEsol, corrected for its size, and set against HSE06's band edges, with the energies of the states that are stable or nearly so from a larger supercell of 192 atoms", "program": "VASP 6.6.1, with our DFT code for the band edges and the permittivity, and pydefect 0.10.1 for the correction", "known_error": "This sort of defect wasn't checked systematically, but donors' levels deeper than 0.1 eV were 0.4 eV from measured ones on average, and anion vacancies' 0.6 eV; formation energies were 0.5 eV off for Schottky and Frenkel pairs, nearly all in halides, and a like calculation of neutral oxygen vacancies was 0.8 eV off; those tests had no larger supercell."}, "caution": "Some of these results are doubtful; see the notes after them.", "structure": {"cell": {"a": 8.805, "b": 8.805, "c": 11.539, "alpha": 73.81, "beta": 73.65, "gamma": 62.17}, "sites": [["Ge", "2i", 0.088, 0.2162, 0.1227], ["Ge", "2i", 0.0898, 0.4721, 0.6256], ["Ge", "2i", 0.1533, 0.0244, 0.8768], ["Ge", "2i", 0.1587, 0.7781, 0.3762], ["Ge", "2i", 0.3332, 0.7267, 0.6297], ["Ge", "2i", 0.3495, 0.4641, 0.1214], ["Ge", "2i", 0.4004, 0.2845, 0.8785], ["Ge", "2i", 0.409, 0.0274, 0.3754], ["Se", "2i", 0.0305, 0.5211, 0.1459], ["Se", "2i", 0.1023, 0.0964, 0.3512], ["Se", "2i", 0.1471, 0.1537, 0.6481], ["Se", "2i", 0.2808, 0.7701, 0.1469], ["Se", "2i", 0.358, 0.3437, 0.3496], ["Se", "2i", 0.3936, 0.4076, 0.6505], ["Se", "2i", 0.4698, 0.9778, 0.8529], ["S", "2i", 0.2156, 0.7361, 0.8467]], "relaxed_in": "r²SCAN+rVV10", "starting_structure": "an ordered model of a disordered alloy, made by putting other elements into a structure from the Materials Project or the Crystallography Open Database and relaxing it with the learned potential PET-OMat"}, "values": {"host_band_gap_eV": 1.41, "stable_charges": [0, -2], "further_charges_may_be_stable": true, "transition_levels": [{"charges": "0/-2", "above_valence_band_eV": 0.66, "below_conduction_band_eV": 0.75}], "formation_energy_with_fermi_level_at_valence_band_top_eV": {"+2": 2.42, "+1": 2.23, "0": 2.09, "-2": 3.42}, "formation_energy_with_fermi_level_in_mid_gap_eV": 2.01, "growth_for_these_energies": {"favours_the_defect": "most", "chemical_potentials_from_elements_at_0_K_eV": {"S": -0.6, "Ge": 0.0}, "in_equilibrium_with": ["the phases into which the crystal would decompose, in its place", "elemental Ge", "solid GeS₂ from the Materials Project"]}}, "ground_state": {"method": "r²SCAN+rVV10", "program": "our DFT code", "energy_above_hull_meV_per_atom": 30, "magnetic_order": "none"}, "notes_on_the_results": {"notes": ["Charges from +2 to −2 were calculated, in a supercell of 96 atoms whose images lie 12.4 Å apart. There, at one mean-value k-point, away from Γ, VASP relaxed 47 defect structures with PBEsol, and then, with r²SCAN+rVV10, the best at each charge that the defect held. A relaxation stops, often at its first step in the second functional, once it is predicted to gain under 4 meV more in the first or 8 meV in the second, and that gain is counted. One that runs out of steps may have up to 50 meV left. The size correction (after Kumagai and Oba) uses a static permittivity of 17 to 22 by axis. Each of three sites of Ge had its own search through the charges. The numbers here are for the site Ge6, on which the defect costs least in r²SCAN+rVV10, to within 0.05 eV, at a charge of 0. Of the eight sites that Ge has, only three were calculated.", "Aligned by the mean electrostatic potential, HSE06's valence-band top lies 0.14 eV below r²SCAN+rVV10's, and its conduction-band bottom 0.20 eV above r²SCAN+rVV10's, whose gap is 1.07 eV with the supercell's settings. Unless it is said below, a deep level stays put while those edges move, so its depth changes by that edge's shift.", "With r²SCAN+rVV10, VASP also relaxed the states that are stable or nearly so in a larger supercell, of 192 atoms whose images lie 16.4 Å apart, and corrected them likewise. That changed their energies by +0.04 eV at +2, +0.02 eV at +1, +0.02 eV at 0 and −0.06 eV at −2. The results include those changes, while the structures and any other state's energy are the first cell's. Counting from the valence-band top, the first cell alone gave (0/−2) unsettled at 0.70 eV.", "The level (0/−2) is where those two charges cross, but the charge −1 may be stable between them, since the search for a trapped hole found only one that has at most a quarter of its orbital on any one atom, and whose depth this method can't give. Such a carrier can still be a small polaron that one atom shares with its neighbours. By r²SCAN or r²SCAN+rVV10, with the self-interaction taken out, most that we examined had over two thirds of their orbital on seven atoms. The charge of 0 may not be stable at all, since the state at a charge of −1 may lie lower. No positive state was found to be stable in the gap (though the crossing (+1/0) lies only 0.13 eV inside the valence band).", "At a charge of 0, it has 2 Se at 2.24 Å, where Ge had 3 Se at 2.56 Å (of which 1 Se is now 3.34 Å away), and lies 0.6 Å off the site. At a charge of −2, it has 1 Se at 2.22 Å and 1 Ge at 2.44 Å, where Ge had 3 Se at 2.56 Å (of which 2 Se are now 3.19 to 3.72 Å away), and lies 1.2 Å off the site.", "At a charge of +2 it or the atoms near it can rearrange, but the best such structure that was found misses being stable by 0.33 eV where it comes nearest: it has 3 Se at 2.27 to 2.37 Å, where Ge had 3 Se at 2.56 Å, and lies 0.5 Å off the site.", "These energies put the crystal 30 meV per atom above its competing phases of other formulas, which is within the functional's error, so it is taken as level with them, which narrows the chemical potentials' range or fixes them.", "The levels on the other sites are only for information, and are from r²SCAN+rVV10's energies in the first supercell, counted from HSE06's valence-band top. On Ge2 it costs 0.08 eV more in mid-gap, and has no level in the gap. On Ge5 it costs 0.13 eV more in mid-gap, and has no level in the gap.", "These further numbers aren't settled. A state at a charge of −1 isn't counted, since a carrier might trap itself more deeply. If it is counted, then by r²SCAN+rVV10's own states, at +2, +1, 0, −1 and −2, the metastable (−1/−2) lies 0.39 eV above the valence-band top. A carrier in a wide orbital is counted from its band edge there, and moves with it from r²SCAN to HSE06. The energy of a hole in a wide orbital depends on the cell. At its one k-point, the perfect crystal's highest filled level lies 0.10 eV below the valence-band top. At a charge of −1 the search for a trapped hole found one that is bound by 0.61 eV, but only 23% of it lies on its leading atom. The distortion that traps the hole costs 0.28 eV, so that its light would peak at 0.52 eV.", "The charge +1 would be stable if its energy weren't taken to move with the valence-band top from r²SCAN to HSE06. In our runs HSE06 gave about two thirds of such defects a positive charge, so any level near that band may be wrong, and +1 may be stable.", "At a charge of +1, where it isn't stable, the last carriers may be the band's own, which only so small a cell holds near the defect. Only the nearest neighbours are listed, so longer bonds may be left out. An element's sites are numbered in the order in which the structure lists them.", "The remaining notes are on the crystal's structure and ground state.", "At its size, the gap in r²SCAN+rVV10 is typically 20 to 40% too narrow, by our tests, and can be under half the real one."]}, "run_times": {"this_property": ["Our DFT code, r²SCAN single point, 2 runs (32 atoms): 56 s (18 k-points) and 95 s (60 k-points) on 4 vCPUs (Intel Xeon).", "Our DFT code, r²SCAN single point with band energies (32 atoms, 18 k-points, bands at 68 k-points): 4 s on one H100 GPU.", "Our DFT code, r²SCAN single point with band energies, 2 runs (32 atoms): 54 s (32 k-points, bands at 4 k-points) and 77 s (18 k-points, bands at 52 k-points) on 4 vCPUs (Intel Xeon 6975P-C).", "Our DFT code, HSE06 single point with band energies (32 atoms, 12 k-points, bands at 9 k-points): 14 min on 32 vCPUs (Intel Xeon).", "Our DFT code, r²SCAN DFPT Γ-point phonons, permittivity and Born charges with their ground state (32 atoms, 48 k-points, 100-point k-mesh for the density and further k-points of its own for the field's response): 9.6 min on 32 vCPUs (AMD EPYC).", "pydefect, finite-size charge corrections, 50 runs: 2 to 4 s each on 4 vCPUs, summing to 2.0 min.", "Its runs, timed or not, include those on the perfect crystal, and any on an element, but not those behind its hull of competing phases."]}}